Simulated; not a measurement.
{"formula": "MgCdTe2", "space_group": "Pmc2_1", "property": "point defect", "of": {"defect": "Te vacancy", "site": ["Te", "2a", 0, 0.1639, 0.6283]}, "method": {"name": "DD-RSH-CAM supercell at one k-point, with the atoms held where r²SCAN+rVV10 left them after a search in PBEsol, and corrected for its size", "program": "VASP 6.6.1, with our DFT code for the band gap and the permittivities, and pydefect 0.10.1 for the correction", "known_error": "Seven anion vacancies' levels were 0.2 eV from measured ones on average."}, "notes": ["Charges from +2 to −4 were calculated, in a supercell of 48 atoms whose images lie 10.9 Å apart. There, at one mean-value k-point, away from Γ, VASP relaxed 21 defect structures with PBEsol, and then, with r²SCAN+rVV10, the best at each charge that the defect held. A relaxation stops, often at its first step in the second functional, once it is predicted to gain under 4 meV more in the first or 8 meV in the second, and that gain is counted. One that runs out of steps may have up to 50 meV left. The size correction (after Kumagai and Oba) uses a static permittivity of 8.3 to 8.8 by axis. Of two sites it is on the one that is lowest at a charge of +2, by 0.07 eV in PBEsol. Its other charges were started only there, and on another site its levels may differ.", "Only the nearest neighbours are listed, so longer bonds may be left out.", "The remaining notes are on the crystal's structure and ground state.", "The gap in r²SCAN+rVV10 is typically 20 to 30% too narrow, by our tests.", "With spin–orbit coupling a gap in r²SCAN+rVV10 is usually too narrow, so it needn't be nearer the real one than the gap without."], "caution": "Some of these results are doubtful; see the notes after them.", "structure": {"cell": {"a": 4.588, "b": 7.908, "c": 7.498}, "sites": [["Mg", "2a", 0, 0.1665, 0], ["Cd", "2b", 0.5, 0.3332, 0.4986], ["Te", "2a", 0, 0.1639, 0.6283], ["Te", "2b", 0.5, 0.3293, 0.1211]], "relaxed_in": "r²SCAN+rVV10", "starting_structure": "a calculated one from the Alexandria database"}, "values": {"host_band_gap_eV": 2.96, "stable_charges": [2, 0, -2], "further_charges_may_be_stable": true, "transition_levels": [{"charges": "+2/0", "above_valence_band_eV": 1.51, "below_conduction_band_eV": 1.46}, {"charges": "0/-2", "above_valence_band_eV": 2.55, "below_conduction_band_eV": 0.42}]}, "ground_state": {"method": "r²SCAN+rVV10", "program": "our DFT code", "energy_above_hull_meV_per_atom": 4, "magnetic_order": "none"}, "notes_on_the_results": {"notes": ["VASP then ran DD-RSH-CAM on five of the defect's structures and on the perfect cell, with the atoms held. Those are the states that were stable in r²SCAN or might become so, and the hybrid hasn't tested any other charge. The valence-band top is the perfect cell's highest level, moved by r²SCAN's step from its k-point to the true top, and the gap of 3.0 eV is DD-RSH-CAM's by our DFT code. These values leave out spin–orbit coupling, which narrows the ground state's gap by 0.25 eV. DD-RSH-CAM's share of exact exchange falls from 100% at short range to 17% at long range, which is the inverse of the crystal's electronic permittivity, and is half way between at 0.4 Å.", "As the Fermi level rises through the gap, the defect's charge goes from +2 to 0, then −2. (+2/0) lies 1.51 eV above the valence-band top and 1.46 eV below the conduction-band bottom. It takes more than one electron at once (negative U), and there the charge +1 lies 0.35 eV higher. (0/−2) lies 2.55 eV above the valence-band top and 0.42 eV below the conduction-band bottom. It takes more than one electron at once, but there the charge −1 lies 0.06 eV higher, so near that a negative U isn't shown.", "Counting from the valence-band top, the study from r²SCAN+rVV10's energies, in HSE06's gap of 2.4 eV, has (+2/0) at 1.06 eV; (0/−2) at 2.13 eV. That puts (+2/0) 1.35 eV and (0/−2) 0.29 eV below HSE06's conduction-band bottom.", "At a charge of +2, its 2 nearest Mg (at first 2.79 Å away) move by 0.7 to 0.9 Å outwards, and its 2 nearest Cd (at first 2.83 Å away) move about 0.7 Å outwards. At a charge of 0, its 2 nearest Mg (at first 2.79 Å away) move by 0.3 to 0.6 Å outwards, and its 2 nearest Cd (at first 2.83 Å away) move about 0.8 Å inwards. At a charge of −2, one Cd atom nearby moves 1.5 Å towards the site, and then has 1 Mg at 2.84 Å, 2 Te at 3.04 to 3.11 Å and 1 Cd at 3.44 Å, while one other Cd atom moves 1.2 Å towards the site.", "Another form of this crystal is 1 meV per atom lower, so this one may be unstable to a distortion that this supercell can't hold."]}, "run_times": {"this_property": ["Our DFT code, r²SCAN DFPT permittivity and Born charges with their ground state (8 atoms, 54 k-points, 128-point k-mesh for the density and further k-points of its own for the field's response): 57 s on 16 vCPUs (AMD EPYC).", "Our DFT code, RPA@r²SCAN dielectric matrix at one q-point with its ground state (8 atoms, 2 k-points, 1,135 empty bands, 150 eV screening cutoff): 22 s on 16 vCPUs (AMD EPYC).", "Our DFT code, DD-RSH-CAM single point (8 atoms, 45 k-points): 72 s on 16 vCPUs (AMD EPYC).", "Our DFT code, DD-RSH-CAM's screened stand-in single point with band energies (8 atoms, 45 k-points, bands at 2 k-points): 88 s on 16 vCPUs (AMD EPYC).", "Our DFT code, r²SCAN single point, 2 runs (8 atoms): 8 s (45 k-points) and 16 s (144 k-points) on 4 vCPUs (AMD EPYC).", "Our DFT code, r²SCAN single point with band energies, 3 runs (8 atoms): from 9 s (45 k-points, bands at 4 k-points) to 16 s (45 k-points, bands at 48 k-points) on 4 vCPUs (AMD EPYC), summing to 37 s.", "Our DFT code, HSE06 single point with band energies (8 atoms, 45 k-points, bands at 2 k-points): 67 s on 16 vCPUs (AMD EPYC).", "Our DFT code, r²SCAN DFPT Γ-point phonons, permittivity and Born charges with their ground state (8 atoms, 54 k-points, 128-point k-mesh for the density and further k-points of its own for the field's response): 78 s on 16 vCPUs (AMD EPYC).", "pydefect, finite-size charge corrections, 27 runs: 1 to 3 s each on 4 vCPUs, summing to 58 s.", "Its runs, timed or not, include those on the perfect crystal, and the semilocal search for the defect's structures."]}}